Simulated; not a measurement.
{"formula": "Ca3Ag4Zn4", "space_group": "C2/m", "property": "plasma frequency and Fermi velocity", "method": {"name": "r²SCAN", "program": "The DFT code and BoltzTraP2 26.3.1", "known_error": "In our tests on 28 metals, its plasma frequencies missed the measured ones by 13% in the median and were mostly too high, most of all in the magnets Fe and FeSn, at 1.7 and 2.6 times the measured."}, "notes": ["BoltzTraP2 interpolated the bands from 1897 irreducible k-points. The sums over the Fermi surface are at 300 K, without spin–orbit coupling. The plasma frequency is Drude's, unscreened. All electrons are taken to have one mean free path λ, which isn't calculated. Correlations that make electrons heavier are left out.", "The remaining notes are on the crystal's structure and ground state.", "The crystal's structure is within 0.1 Å of space group Immm."], "values": {"plasma_frequency_eV": 4.93, "rms_fermi_velocity_1e5_m_per_s": 6.78, "resistivity_times_mean_free_path_1e-16_ohm_m2": 14.6, "lowest_plasma_frequency_eV": 4.46, "highest_plasma_frequency_eV": 5.55, "resistivity_times_mean_free_path_along_best_axis_1e-16_ohm_m2": 11.5, "resistivity_times_mean_free_path_along_worst_axis_1e-16_ohm_m2": 18.2}, "structure": {"cell": {"a": 27.824, "b": 3.897, "c": 4.437, "beta": 98.93}, "sites": [["Ca", "2a", 0, 0, 0], ["Ca", "4i", 0.1466, 0, 0.6427], ["Ag", "4i", 0.309, 0, 0.8145], ["Ag", "4i", 0.4498, 0, 0.4518], ["Zn", "4i", 0.2547, 0, 0.2605], ["Zn", "4i", 0.4029, 0, 0.9063]], "relaxed_in": "r²SCAN", "starting_structure": "a calculated one from the Alexandria database"}, "ground_state": {"method": "r²SCAN", "program": "dft", "energy_above_hull_meV_per_atom": 47, "magnetic_order": "none"}, "notes_on_the_results": {"notes": ["The plasma frequency is 5.55 eV along c, 4.71 along b and 4.46 normal to the bc plane, with a root mean square of 4.93. On their own k-mesh, these sums have 0.44 states per eV and atom at the Fermi level.", "The resistivity times λ is 11.5 × 10⁻¹⁶ Ω m² along c, 15.8 along b and 18.2 normal to the bc plane, with a harmonic mean of 14.6."]}, "run_times": {"this_property": ["r²SCAN single point with band energies, 8 runs (11 atoms, 196 k-points): from 15 s (bands at 113 k-points) to 36 s (bands at 949 k-points) on 16 vCPUs (AMD EPYC), summing to 3.8 min.", "BoltzTraP2, band interpolation and Boltzmann transport, 4 runs (11 atoms, 11 bands): from 9 s (113 irreducible k-points) to 24 s (1,897 irreducible k-points) on 4 vCPUs (AMD EPYC), summing to 60 s.", "Together these used 64 vCPU-minutes."]}}